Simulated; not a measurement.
{"series": "Scattering at the faces of NiAl (CsCl type), with one adsorbed F in the cell", "what_changes": "the face", "about": "These values are gathered from the members' own records, and the series may have further members that aren't given here. A pair of members is compared in the methods that have both. The methods disagree on it if two put it in opposite orders, each by more than any stated margin, and it's otherwise too close to tell if one is within that margin. Signs are counted likewise. A percentage is null where the mean size is within the margin. Agreement between methods doesn't show that they're right.", "quantities": [{"quantity": "the defect's cross-section, in Å²", "methods_and_checks": ["Plane-wave PAW DFT in the DFT code gave the probabilities with which the face reflects each Bloch state at the Fermi level of a half-infinite crystal into each other one. Boltzmann's equation then gave what that costs a current along the face, with the crystal's own band velocities and one mean free path for all states. Nothing is fitted. Structures were relaxed in r²SCAN (with rVV10 under a sheet), in cells about 1 nm wide, but for steps and ordered layers. A learned potential first relaxed any defects and roughness, and annealed or melted any cover that was laid at random, which may have ordered. All methods share those structures. Faces and their endings were chosen by their geometry, and not by their energies. drift_lost is 0 for a face that keeps every electron's velocity along it, and 1 for a diffuse one, and it passes 1 where electrons are turned back. One minus it is the specularity that gives a thick film the same resistivity under Fuchs' boundary condition on this crystal's own Fermi surface. That isn't the one that the free-electron formula would fit, nor the share that keeps its wavevector. The added resistivity times the thickness is for one such face on a film that is much thicker than the mean free path, and doesn't depend on that path. Both are means over the current's directions in the face, unless one is named. A point defect's cross-section is the rise in drift_lost over the flat bare face's, times the area for each defect. The atoms are frozen. Left out are roughness on scales beyond the cell, any conduction by surface states or by a covering layer itself, collisions while an electron lingers at the face, and a thin film's own quantised bands. This method missed its lab check. The main method differed from 14 measured rises in resistivity of thin single-crystal films, of 6 elemental metals, by a factor of 1.8 on average (all too low), with a guessed roughness or cover and the other face diffuse. In the one magnet it was over fourfold too low. It differed from 12 measured effects of covering or roughening a face by a factor of 2.0 on average, and on differences between one metal's covers did hardly better than predicting none. Nearly all of those measurements are from one laboratory. No compound has a firm check. Earlier calculations of scattering at faces missed too. For adsorbates in eight small cells, a cutoff of 570 eV, a thicker slab and a denser self-consistent mesh each moved drift_lost by at most 1.5%, four times the summed k-points by at most 3% (but one bare face's by 7%), and a deeper and finer relaxation by at most 6%. Cells 1.5 times as wide moved it by at most 3% for four rough faces and by +13% for an oxidised one, and raised four lone adsorbates' cross-sections by 0 to 23%. A smearing of 0.2 eV can itself change a face's reflections. Quantum wave packets, in tight-binding models fitted to DFT, were run on wide unrelaxed films 4 to 10 nm thick, with a lifetime of 15 fs. Their rise over the bulk's resistivity was the following multiple of this model's for the same finite film: 1.07 to 1.4 for rough Cu(111) and Cu(100), 1.4 to 1.6 for rough Rh(111), 1.6 to 2.4 for rough Mo(100), 0.8 to 0.9 for flat Cu(111), 1.2 to 1.3 for flat Rh(111), and 1.6 to 1.9 for flat Mo(100). On flat Cu(100) they gave a rise of 2 to 4%, where this model gives under 0.5%."], "members": [{"member": "NiAl(100), ending in Al", "note": "It has one in each 131 Å².", "r²SCAN": 5.2, "PBEsol": 5.1, "LAK": 6.7}, {"member": "NiAl(110)", "note": "It has one in each 93 Å².", "r²SCAN": 5.1, "PBEsol": 5.1, "LAK": 5.2}, {"member": "NiAl(111), ending in Al", "note": "It has one in each 128 Å².", "r²SCAN": -4.6, "PBEsol": -5.0, "LAK": -3.9}], "agreement": {"margin": 1.5, "all methods": {"on_each_member's_sign": {"agree": 3, "disagree": 0}, "on_each_pair's_order": {"agree": 2, "disagree": 0, "too_close_to_tell": 1}}, "PBEsol against r²SCAN": {"on_each_member's_sign": {"agree": 3, "disagree": 0}, "on_each_pair's_order": {"agree": 2, "disagree": 0, "too_close_to_tell": 1}, "mean_difference": -0.167, "mean_absolute_difference_as_percent_of_the_mean_size": 3.4, "mean_absolute_difference_in_changes_between_members_as_percent_of_their_mean_size": 4.1}, "LAK against r²SCAN": {"on_each_member's_sign": {"agree": 3, "disagree": 0}, "on_each_pair's_order": {"agree": 2, "disagree": 0, "too_close_to_tell": 1}, "mean_difference": 0.767, "mean_absolute_difference_as_percent_of_the_mean_size": 15.4, "mean_absolute_difference_in_changes_between_members_as_percent_of_their_mean_size": 14.3}}}, {"quantity": "the rise in resistivity times thickness for one defect on each nm², in µΩ cm nm", "methods_and_checks": ["Plane-wave PAW DFT in the DFT code gave the probabilities with which the face reflects each Bloch state at the Fermi level of a half-infinite crystal into each other one. Boltzmann's equation then gave what that costs a current along the face, with the crystal's own band velocities and one mean free path for all states. Nothing is fitted. Structures were relaxed in r²SCAN (with rVV10 under a sheet), in cells about 1 nm wide, but for steps and ordered layers. A learned potential first relaxed any defects and roughness, and annealed or melted any cover that was laid at random, which may have ordered. All methods share those structures. Faces and their endings were chosen by their geometry, and not by their energies. drift_lost is 0 for a face that keeps every electron's velocity along it, and 1 for a diffuse one, and it passes 1 where electrons are turned back. One minus it is the specularity that gives a thick film the same resistivity under Fuchs' boundary condition on this crystal's own Fermi surface. That isn't the one that the free-electron formula would fit, nor the share that keeps its wavevector. The added resistivity times the thickness is for one such face on a film that is much thicker than the mean free path, and doesn't depend on that path. Both are means over the current's directions in the face, unless one is named. A point defect's cross-section is the rise in drift_lost over the flat bare face's, times the area for each defect. The atoms are frozen. Left out are roughness on scales beyond the cell, any conduction by surface states or by a covering layer itself, collisions while an electron lingers at the face, and a thin film's own quantised bands. This method missed its lab check. The main method differed from 14 measured rises in resistivity of thin single-crystal films, of 6 elemental metals, by a factor of 1.8 on average (all too low), with a guessed roughness or cover and the other face diffuse. In the one magnet it was over fourfold too low. It differed from 12 measured effects of covering or roughening a face by a factor of 2.0 on average, and on differences between one metal's covers did hardly better than predicting none. Nearly all of those measurements are from one laboratory. No compound has a firm check. Earlier calculations of scattering at faces missed too. For adsorbates in eight small cells, a cutoff of 570 eV, a thicker slab and a denser self-consistent mesh each moved drift_lost by at most 1.5%, four times the summed k-points by at most 3% (but one bare face's by 7%), and a deeper and finer relaxation by at most 6%. Cells 1.5 times as wide moved it by at most 3% for four rough faces and by +13% for an oxidised one, and raised four lone adsorbates' cross-sections by 0 to 23%. A smearing of 0.2 eV can itself change a face's reflections. Quantum wave packets, in tight-binding models fitted to DFT, were run on wide unrelaxed films 4 to 10 nm thick, with a lifetime of 15 fs. Their rise over the bulk's resistivity was the following multiple of this model's for the same finite film: 1.07 to 1.4 for rough Cu(111) and Cu(100), 1.4 to 1.6 for rough Rh(111), 1.6 to 2.4 for rough Mo(100), 0.8 to 0.9 for flat Cu(111), 1.2 to 1.3 for flat Rh(111), and 1.6 to 1.9 for flat Mo(100). On flat Cu(100) they gave a rise of 2 to 4%, where this model gives under 0.5%."], "members": [{"member": "NiAl(100), ending in Al", "note": "It has one in each 131 Å².", "r²SCAN": 0.59, "PBEsol": 0.59, "LAK": 0.75}, {"member": "NiAl(110)", "note": "It has one in each 93 Å².", "r²SCAN": 0.7, "PBEsol": 0.7, "LAK": 0.73}, {"member": "NiAl(111), ending in Al", "note": "It has one in each 128 Å².", "r²SCAN": -0.73, "PBEsol": -0.77, "LAK": -0.62}], "agreement": {"margin": 0.2, "all methods": {"on_each_member's_sign": {"agree": 3, "disagree": 0}, "on_each_pair's_order": {"agree": 2, "disagree": 0, "too_close_to_tell": 1}}, "PBEsol against r²SCAN": {"on_each_member's_sign": {"agree": 3, "disagree": 0}, "on_each_pair's_order": {"agree": 2, "disagree": 0, "too_close_to_tell": 1}, "mean_difference": -0.0133, "mean_absolute_difference_as_percent_of_the_mean_size": 2.0, "mean_absolute_difference_in_changes_between_members_as_percent_of_their_mean_size": 2.8}, "LAK against r²SCAN": {"on_each_member's_sign": {"agree": 3, "disagree": 0}, "on_each_pair's_order": {"agree": 2, "disagree": 0, "too_close_to_tell": 1}, "mean_difference": 0.1, "mean_absolute_difference_as_percent_of_the_mean_size": 14.9, "mean_absolute_difference_in_changes_between_members_as_percent_of_their_mean_size": 9.1}}}]}